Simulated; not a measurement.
{"formula": "Ca3Al2N4", "space_group": "C2/c", "property": "surface energy and band edges", "of": {"face": "(1 0 0)", "termination": "half a plane of Ca, with CaN at 1.25 Å beneath it as cut"}, "method": {"name": "r²SCAN on a slab, with HSE06 for the band edges that are marked so", "program": "dft", "known_error": "In our tests on ten faces, ionisation energies were on average 0.4 eV off in HSE06 and 0.8 in r²SCAN, and up to 1.1 and 1.7 too low (MgO), and seven faces' affinities 0.3 and 0.4 eV off on average, and up to 0.9 and 1.2; the surface energy is untested."}, "notes": ["The band edges are the crystal's own, and leave out the face's states in the gap.", "The cut leaves half of one plane on each side, and a face that ends in a whole plane can have very different values.", "The cut breaks 22.1 Ca–N (2.45 to 2.57 Å) bonds per nm², for the two new faces together.", "The slab is bare and stoichiometric. A learned potential (PET-OMat) chose its cut and starting positions, from which r²SCAN relaxed it, with its middle held. A reconstruction may have been missed.", "The remaining notes are on the crystal's structure and ground state.", "The gap in r²SCAN is typically 20 to 30% too narrow, by our tests."], "caution": "Some of these results are doubtful; see the notes after them.", "values": {"surface_energy_J_per_m2": 1.14, "ionisation_energy_eV": 2.15, "electron_affinity_eV": -0.81, "ionisation_energy_hse06_eV": 2.46, "electron_affinity_hse06_eV": -1.29, "gap_at_face_eV": 1.19, "empty_surface_states_below_conduction_bottom_eV": 1.76, "tensile_surface_stress_averaged_over_directions_N_per_m": 2.0, "outer_atoms_move_out_from_slab_middle_A": {"Ca": -0.16}}, "structure": {"cell": {"a": 10.553, "b": 8.23, "c": 5.495, "beta": 92.14}, "sites": [["Ca", "4e", 0, 0.1014, 0.25], ["Ca", "8f", 0.1157, 0.362, 0.546], ["Al", "8f", 0.2047, 0.1187, 0.912], ["N", "8f", 0.1221, 0.319, 0.0194], ["N", "8f", 0.1632, 0.0734, 0.5817]], "relaxed_in": "r²SCAN", "starting_structure": "a measured one from the Crystallography Open Database", "slab": {"atoms": 54, "thickness_A": 15.8, "surface_cell": {"a": 5.49, "b": 8.23, "gamma": 90.0}}}, "ground_state": {"method": "r²SCAN", "program": "dft", "energy_above_hull_meV_per_atom": 0, "magnetic_order": "none"}, "notes_on_the_results": {"notes": ["The lowest of the face's empty states lies only 0.95 eV under the vacuum level, and so may reach well outside the face."]}, "run_times": {"this_property": ["The learned potential PET-OMat, first guess at the structure, which DFT may not use (18 atoms): 11 s on 4 vCPUs (AMD EPYC).", "The learned potential PET-OMat, screening and relaxations of candidate slabs, 3 runs (at most 128 atoms): from 83 s (1 face) to 6.6 min (16 faces) on 16 vCPUs, summing to 10 min.", "r²SCAN relaxation in a fixed cell, 6 runs (cell with vacuum): from 13 s (36 atoms, 6 k-points, 5 steps) to 67 s (144 atoms, 4 k-points, 6 steps) on 16 vCPUs (AMD EPYC), summing to 2.7 min.", "r²SCAN single point, 7 runs (cell with vacuum): from 11 s (36 atoms, 12 k-points) to 57 s (144 atoms, 6 k-points) on 16 vCPUs (AMD EPYC), summing to 2.8 min.", "r²SCAN single point, 5 runs: from 15 s (18 atoms, 48 k-points) to 26 s (18 atoms, 66 k-points) on 4 vCPUs (AMD EPYC), summing to 1.7 min.", "r²SCAN single point with band energies, 3 runs (cell with vacuum): from 41 s (54 atoms, 12 k-points, bands at 29 k-points) to 2.6 min (144 atoms, 6 k-points, bands at 14 k-points) on 16 vCPUs (AMD EPYC), summing to 4.1 min.", "r²SCAN single point with band energies, 2 runs (18 atoms, bands at 1 k-point): 11 s (50 k-points) and 12 s (36 k-points) on 4 vCPUs (AMD EPYC).", "HSE06 single point with band energies (18 atoms, 50 k-points, bands at 2 k-points): 18 s on 16 vCPUs (AMD EPYC).", "HSE06 single point, 3 runs (cell with vacuum): from 32 s (36 atoms, 6 k-points) to 69 s (90 atoms, 2 k-points) on 16 vCPUs (AMD EPYC), summing to 2.3 min.", "Together these used 6.2 vCPU-hours.", "These runs were for 3 cuts of its faces together."]}}